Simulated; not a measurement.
{"title": "First ligand exchange, on α-cristobalite SiO₂(101) with 4.9 single silanols per nm²: SiH₂I₂ binds at O–H and loses I as HI", "sort": "first ligand exchange", "process": "Steps of this sort occur in a precursor's half-cycle of atomic layer deposition. These molecules and this surface are one of many combinations that were calculated for comparison, and need not be a working process.", "equation": "O–H* + SiH₂I₂ → O–SiH₂I* + HI", "notation": "A star marks what is bound to the surface.", "surface": "α-cristobalite SiO₂(101) with 4.9 single silanols per nm²", "molecules": ["SiH₂I₂, diiodosilane", "HI, hydrogen iodide"], "series": [{"series": "on several surfaces: SiH₂I₂ binds at X–H and loses I as HI", "what_changes": "the surface", "here": "α-cristobalite SiO₂(101) with 4.9 single silanols per nm²"}, {"series": "on α-cristobalite SiO₂(101) with 4.9 single silanols per nm²: SiH₂L₂ binds at O–H and loses L as HL", "what_changes": "the ligand L", "here": "I"}, {"series": "on α-cristobalite SiO₂(101) with 4.9 single silanols per nm²: a precursor of Si binds at O–H and loses I as HI", "what_changes": "the rest of the precursor", "here": "SiH₂I₂"}, {"series": "on α-cristobalite SiO₂(101) with 4.9 single silanols per nm²: SiH₂I₂ binds at O–H and loses L as HL", "what_changes": "which ligand L reacts", "here": "I"}, {"series": "on α-cristobalite SiO₂(101) with 4.9 single silanols per nm²: SiH₂I₂ binds at O–H and loses I as HI, with or without a helper, whose own adsorption counts in energies from the gas", "what_changes": "the helping molecule", "here": "none"}], "method": {"slab": "The slab was cut from the bulk crystal, with two sheets of tetrahedra. Its lowest layers are held at the bulk's places, and their cut bonds are capped with H. Its top was annealed with the learned potential PET-MAD-S 1.6, and r²SCAN+rVV10 then chose among several forms. The cell has r²SCAN+rVV10's own lattice constants. For this record DFT relaxed all but the 40 held atoms of the slab's 112 (Si₃₂H₁₆O₆₄), in a periodic cell of 12.86 by 12.86 Å at 99° (1.63 nm²) that is 25 Å high.", "dft": "Plane-wave PAW DFT in our DFT code, with a cutoff of 540 eV (around which the plane waves fade out), the Γ point alone, Gaussian smearing of 0.01 eV and a dipole correction. Each gas is one molecule in a box, at the same cutoff. Structures were converged on r²SCAN+rVV10's own forces, to 0.03 eV/Å unless a doubt says otherwise, by our optimiser, in which a learned potential only chooses the next point. Each energy is then a single point with a search for lower electronic states, magnetic ones included. The values in HSE06-D3(BJ), rev-vdW-DF2, RPBE and ωB97M-V are such single points on r²SCAN+rVV10's structures, and not those methods' own minima or saddles. RPBE has no dispersion term, so can put a state that dispersion binds, as it does a large adsorbed molecule, far too high.", "search": "Paths were searched with the potential PET-MAD (PET-MAD-S 1.6, learned from r²SCAN without spin), with D3(BJ) added. From 8 choices of reacting atoms it relaxed 281 poses with the bonds half made, tried to climb from 39 of them to saddles, and drove the bonds from 20 other starts, and found 41 paths, repeats included. The choices were of these sorts: at an OH bonded to one Si, with that group's own hydrogen; at an OH bonded to one Si, whose proton is passed on by an OH bonded to one Si. A second learned potential made 181 further searches for saddles and relaxed 200 poses of the adsorbed gas. 10 of the lowest paths were then tried in DFT. The record gives one that runs downhill from the gas if there is one, and otherwise the lowest, preferring those without side reactions. Each saddle has a negative curvature in DFT, and was followed down on both sides. A lower path, or another reaction altogether, may exist. Any barrier between the gas and the path's start wasn't searched for in DFT.", "clusters": "A value “on a cluster” is the slab's in ωB97M-V, plus the named method's less ωB97M-V's on H6I2OSi2, which is cut from each structure around the reacting atoms, with H on its 3 cut bonds. A gas is its own cluster. Those runs are our DFT code's, all-electron and scalar-relativistic, with the functionals in x2c-TZVPPall with added diffuse functions, and with no counterpoise correction. CCSD(T) is on restricted Hartree–Fock orbitals, with a frozen core and frozen natural orbitals, in x2c-TZVPPall, and MP2 adds the step to x2c-QZVPPall with diffuse functions, without extrapolating. Whatever the cluster leaves out, such as most of a molecule's binding by dispersion, stays the hybrid's. As a test of the cut, the change from r²SCAN+rVV10 to ωB97M-V in the barrier differs by 0.04 eV between cluster and slab, or 6% of that value.", "zero_point_terms": "They are harmonic, from the vibrations of 8 atoms at and around the reacting bonds, with all the others held. Each is for r²SCAN+rVV10's own states, and needn't suit a method whose value is between others.", "warnings": "The optimiser's points go through the program's interface for dynamics, which can warn of a trajectory's energy whenever the search jumps to an unrelated structure. A real change of electronic state at a given structure shows against its single point, and is then listed as a doubt."}, "known_errors": ["This sort of step missed our check against measurements. Against 4 measured apparent activation energies, of silanes with silica's OH and of water with Al–CH₃, with zero-point terms added, r²SCAN+rVV10 was off by 0.27 eV on average (31% of their mean size), and too low in 2. On the same structures the error was 0.26 eV (30%) in HSE06-D3(BJ), 0.28 eV (33%) in rev-vdW-DF2, 0.48 eV (56%) in RPBE. Of 5 differences over 0.3 eV between those cases, r²SCAN+rVV10 had the right sign in 3, and was off by 0.45 eV (55%) on average. One reference was measured in supercritical CO₂, and one is our slope through two measured rates. No barrier of a metal precursor, or on a nitride, was checked. As a rough test of energies, one molecule's ligand exchanges in r²SCAN+rVV10 released this share of a whole cycle's measured heat, which includes the film's condensation: 72% for Al₂O₃.", "In 97 random steps of this kind, searched with one potential, a second search with twice the tries found a path more than 0.1 eV lower, or one with no barrier, in 16, where barriers averaged 0.9 eV. Three slower ones hadn't ended, and neither search can find a mechanism that wasn't among its routes.", "On our structures, mostly of non-metals, VASP's single points repeated 133 of r²SCAN+rVV10's barriers to 0.008 eV on average (1% of their mean size), and 159 reaction energies to 0.012 eV (1%). A finer k-mesh moved such values by under 0.01 eV on average (under 1%), and by 0.17 eV at most.", "Energies are electronic ones, extrapolated to no smearing, with no zero-point, thermal or entropy terms and no spin–orbit coupling. They hold for this slab and coverage, and the slab's size wasn't varied for this case."], "reacting_bonds": {"site_and_mechanism": "at an OH bonded to one Si, with that group's own hydrogen", "bonds_to_form": ["H109–I117", "Si113–O105"], "bonds_to_break": ["O105–H109", "Si113–I117"]}, "outcome": "One saddle was found on the path.", "values": [{"quantity": "barrier", "definition": "The energy of the saddle less that of the adsorbed complex. The path itself starts 0.19 eV above the latter, and no barrier between those two was calculated.", "eV": {"r²SCAN+rVV10": 0.65, "CCSD(T) on a cluster": 0.81, "HSE06-D3(BJ)": 0.7, "rev-vdW-DF2": 0.67, "RPBE": 0.78, "ωB97M-V": 0.74}, "agreement": "The slab's 4 methods with dispersion span 0.09 eV, or 14% of r²SCAN+rVV10's value.", "zero_point_term_to_add_eV": {"r²SCAN+rVV10": 0.02}}, {"quantity": "saddle's energy from the gas", "definition": "The energy of the saddle less that of the reactants apart. It's negative where the saddle lies below the gas's level.", "eV": {"r²SCAN+rVV10": 0.16, "CCSD(T) on a cluster": 0.26, "HSE06-D3(BJ)": 0.03, "rev-vdW-DF2": 0.23, "RPBE": 0.99, "ωB97M-V": 0.19}, "agreement": "The slab's 4 methods with dispersion agree on the sign, and span 0.20 eV, or 125% of r²SCAN+rVV10's value. RPBE, without dispersion, has the same sign as r²SCAN+rVV10.", "zero_point_term_to_add_eV": {"r²SCAN+rVV10": 0.04}}, {"quantity": "reverse barrier", "definition": "The energy of the saddle less that of the path's end.", "eV": {"r²SCAN+rVV10": 0.79, "CCSD(T) on a cluster": 1.0, "HSE06-D3(BJ)": 0.8, "rev-vdW-DF2": 0.79, "RPBE": 0.89, "ωB97M-V": 0.9}, "agreement": "The slab's 4 methods with dispersion span 0.11 eV, or 14% of r²SCAN+rVV10's value.", "zero_point_term_to_add_eV": {"r²SCAN+rVV10": 0.12}}, {"quantity": "largest rise", "definition": "Each method's own largest rise from one state to a later one, between the reactants and the products, among the states that it calculated. In r²SCAN+rVV10 it's from the adsorbed complex to the saddle.", "eV": {"r²SCAN+rVV10": 0.65, "CCSD(T) on a cluster": 0.81, "HSE06-D3(BJ)": 0.7, "rev-vdW-DF2": 0.67, "RPBE": 0.99, "ωB97M-V": 0.74}, "agreement": "The slab's 4 methods with dispersion span 0.09 eV, or 14% of r²SCAN+rVV10's value.", "zero_point_term_to_add_eV": {"r²SCAN+rVV10": 0.02}}, {"quantity": "adsorption energy", "definition": "The energy of the adsorbed complex less that of the reactants apart. It's negative where the gas binds, before it reacts. Only places near the reacting sites were searched.", "eV": {"r²SCAN+rVV10": -0.5, "CCSD(T) on a cluster": -0.54, "HSE06-D3(BJ)": -0.67, "rev-vdW-DF2": -0.44, "RPBE": 0.21, "ωB97M-V": -0.54}, "agreement": "The slab's 4 methods with dispersion agree on the sign, and span 0.23 eV, or 46% of r²SCAN+rVV10's value. RPBE, without dispersion, has the opposite sign to r²SCAN+rVV10.", "zero_point_term_to_add_eV": {"r²SCAN+rVV10": 0.01}}, {"quantity": "reaction energy", "definition": "The energy of the products apart less that of the reactants apart. It's negative where the step releases energy. The surface after was relaxed from this path's end, and may not be in its lowest form.", "eV": {"r²SCAN+rVV10": -0.37, "CCSD(T) on a cluster": -0.47, "HSE06-D3(BJ)": -0.41, "rev-vdW-DF2": -0.31, "RPBE": 0.01, "ωB97M-V": -0.44}, "agreement": "The slab's 4 methods with dispersion agree on the sign, and span 0.13 eV, or 35% of r²SCAN+rVV10's value.", "zero_point_term_to_add_eV": {"r²SCAN+rVV10": -0.11}}, {"quantity": "reaction energy to the lowest product found", "definition": "The same equation's energy, to the lowest product of a separate search over sites and conformers, which a learned potential proposed and DFT relaxed. No path to that product was calculated. This case's series take this value. Its route or site, before it relaxed: at an OH bonded to one Si, with that group's own hydrogen. In it O105 is bonded to Si81 and Si113; Si113 is bonded to H114, H115, O105 and I116.", "eV": {"r²SCAN+rVV10": -0.45, "HSE06-D3(BJ)": -0.48, "rev-vdW-DF2": -0.4, "RPBE": -0.03, "ωB97M-V": -0.52}, "agreement": "The slab's 4 methods with dispersion agree on the sign, and span 0.12 eV, or 27% of r²SCAN+rVV10's value."}, {"quantity": "reaction energy before anything leaves", "definition": "The energy of the path's end less that of the reactants apart.", "eV": {"r²SCAN+rVV10": -0.64, "CCSD(T) on a cluster": -0.74, "HSE06-D3(BJ)": -0.76, "rev-vdW-DF2": -0.55, "RPBE": 0.09, "ωB97M-V": -0.71}, "agreement": "The slab's 4 methods with dispersion agree on the sign, and span 0.21 eV, or 33% of r²SCAN+rVV10's value. RPBE, without dispersion, has the opposite sign to r²SCAN+rVV10.", "zero_point_term_to_add_eV": {"r²SCAN+rVV10": -0.08}}, {"quantity": "desorption energy of what leaves", "definition": "The energy of the products apart less that of the path's end. It includes the surface's relaxation afterwards, and no barrier to it was searched for.", "eV": {"r²SCAN+rVV10": 0.26, "CCSD(T) on a cluster": 0.27, "HSE06-D3(BJ)": 0.35, "rev-vdW-DF2": 0.24, "RPBE": -0.09, "ωB97M-V": 0.27}, "agreement": "The slab's 4 methods with dispersion agree on the sign, and span 0.11 eV, or 42% of r²SCAN+rVV10's value. RPBE, without dispersion, has the opposite sign to r²SCAN+rVV10.", "zero_point_term_to_add_eV": {"r²SCAN+rVV10": -0.03}}], "rate_constants": {"about": "log₁₀ of rates in s⁻¹ over one saddle at one site, by harmonic transition-state theory. Each takes its method's energies, and r²SCAN+rVV10's quantum vibrations of the atoms that the zero-point terms cover, with those under 50 cm⁻¹ raised to that. The spread is that of the methods with dispersion. It isn't the whole error, since tunnelling, other paths, anharmonic motion and the other atoms' entropy are left out. None is given where a barrier is too low for the theory, or from a molecule that the method binds by under 3kT. They haven't been checked against measurements, and aren't rates of growth or etching.", "tables": [{"of": "From the gas over the saddle. It's for a free site and an ideal gas at 1 Torr, and holds while adsorbed molecules mostly desorb again. None is given where they would mostly fill the site.", "rates": [{"celsius": 100, "log10_per_second": {"r²SCAN+rVV10": -3.5, "CCSD(T) on a cluster": -4.9, "HSE06-D3(BJ)": -1.8, "rev-vdW-DF2": -4.5, "RPBE": -14.7, "ωB97M-V": -4.0}, "spread_in_decades": 3.1}, {"celsius": 200, "log10_per_second": {"r²SCAN+rVV10": -2.8, "CCSD(T) on a cluster": -3.9, "HSE06-D3(BJ)": -1.5, "rev-vdW-DF2": -3.6, "RPBE": -11.6, "ωB97M-V": -3.2}, "spread_in_decades": 2.4}, {"celsius": 300, "log10_per_second": {"r²SCAN+rVV10": -2.4, "CCSD(T) on a cluster": -3.3, "HSE06-D3(BJ)": -1.3, "rev-vdW-DF2": -3.0, "RPBE": -9.6, "ωB97M-V": -2.7}, "spread_in_decades": 2.0}, {"celsius": 400, "log10_per_second": {"r²SCAN+rVV10": -2.0, "CCSD(T) on a cluster": -2.8, "HSE06-D3(BJ)": -1.1, "rev-vdW-DF2": -2.6, "RPBE": -8.2, "ωB97M-V": -2.3}, "spread_in_decades": 1.7}]}, {"of": "From the adsorbed complex over the saddle. The molecule can desorb instead, so this doesn't rank gases by how readily they react.", "rates": [{"celsius": 100, "log10_per_second": {"r²SCAN+rVV10": 2.8, "CCSD(T) on a cluster": 0.7, "HSE06-D3(BJ)": 2.2, "rev-vdW-DF2": 2.6, "RPBE": null, "ωB97M-V": 1.7}, "spread_in_decades": 2.1}, {"celsius": 200, "log10_per_second": {"r²SCAN+rVV10": 4.7, "CCSD(T) on a cluster": 3.0, "HSE06-D3(BJ)": 4.2, "rev-vdW-DF2": 4.5, "RPBE": null, "ωB97M-V": 3.8}, "spread_in_decades": 1.7}, {"celsius": 300, "log10_per_second": {"r²SCAN+rVV10": 5.9, "CCSD(T) on a cluster": 4.5, "HSE06-D3(BJ)": 5.4, "rev-vdW-DF2": 5.7, "RPBE": null, "ωB97M-V": 5.1}, "spread_in_decades": 1.4}, {"celsius": 400, "log10_per_second": {"r²SCAN+rVV10": 6.7, "CCSD(T) on a cluster": 5.6, "HSE06-D3(BJ)": 6.4, "rev-vdW-DF2": 6.6, "RPBE": null, "ωB97M-V": 6.1}, "spread_in_decades": 1.1}]}, {"of": "Backwards from the path's end over the saddle. The molecule can desorb instead, so this doesn't rank gases by how readily they react.", "rates": [{"celsius": 100, "log10_per_second": {"r²SCAN+rVV10": -0.6, "CCSD(T) on a cluster": -3.4, "HSE06-D3(BJ)": -0.6, "rev-vdW-DF2": -0.5, "RPBE": null, "ωB97M-V": -2.1}, "spread_in_decades": 2.9}, {"celsius": 200, "log10_per_second": {"r²SCAN+rVV10": 1.9, "CCSD(T) on a cluster": -0.3, "HSE06-D3(BJ)": 1.9, "rev-vdW-DF2": 2.0, "RPBE": null, "ωB97M-V": 0.8}, "spread_in_decades": 2.3}, {"celsius": 300, "log10_per_second": {"r²SCAN+rVV10": 3.6, "CCSD(T) on a cluster": 1.8, "HSE06-D3(BJ)": 3.6, "rev-vdW-DF2": 3.7, "RPBE": null, "ωB97M-V": 2.6}, "spread_in_decades": 1.9}, {"celsius": 400, "log10_per_second": {"r²SCAN+rVV10": 4.7, "CCSD(T) on a cluster": 3.2, "HSE06-D3(BJ)": 4.7, "rev-vdW-DF2": 4.8, "RPBE": null, "ωB97M-V": 3.9}, "spread_in_decades": 1.6}]}]}, "states": {"about": "All of these are r²SCAN+rVV10's, unless a key names another method. An atom's number is its place in the cell, and a bonded neighbour is any atom within about 1.3 times the sum of the covalent radii, which at a saddle can be a mere contact. Energies count from the surface before the step, with any arriving gas far away. An imaginary wavenumber is from DFT's curvature along a direction that the optimiser's model gave, so its size is a lower limit. Stiff vibrations are the harmonic ones above 1300 cm⁻¹, of the atoms around the reacting bonds alone. A slab's gap and edges are those of the whole thin slab at its k-points, surface states and underside included, so they aren't the material's own. Where a molecule has no bound empty level, its LUMO is a state of its box. The dipole is the whole cell's, and is positive where its positive end is on top.", "in_order": [{"state": "the surface before the step", "is": "a minimum", "lengths_Å": {"O105–H109": 0.96}, "stiff_vibrations_per_cm": [3805], "bonded_neighbours_Å": {"O105": "H109 0.96, Si81 1.63", "H109": "O105 0.96"}, "bader_charges_e": {"O105": -1.45, "H109": 0.62}, "gap_eV": {"r²SCAN+rVV10": 6.72, "HSE06-D3(BJ)": 7.77}, "band_edges_from_the_vacuum_eV": {"r²SCAN+rVV10": {"highest_filled": -8.31, "lowest_empty": -1.59}, "HSE06-D3(BJ)": {"highest_filled": -9.17, "lowest_empty": -1.4}}, "dipole_e_Å": -0.08}, {"state": "the arriving gas", "is": "a molecule of SiH₂I₂", "lengths_Å": {"Si113–I117": 2.44}, "stiff_vibrations_per_cm": [2246, 2263], "bonded_neighbours_Å": {"Si113": "H114 1.48, H115 1.48, I117 2.44, I116 2.44", "I117": "Si113 2.44"}, "bader_charges_e": {"Si113": 2.51, "I117": -0.59}, "homo_lumo_gap_eV": {"r²SCAN+rVV10": 4.9, "HSE06-D3(BJ)": 5.47}}, {"state": "the adsorbed complex", "is": "a minimum off the path, the lowest that was found with the gas whole, which may lie at another site", "energy_eV": -0.5, "lengths_Å": {"Si113–I117": 2.46, "I117–H111": 2.79, "Si113–O98": 3.34}, "stiff_vibrations_per_cm": [2260, 2306, 3815], "bonded_neighbours_Å": {"O98": "H102 0.97, Si74 1.63", "H111": "O107 0.97", "Si113": "H114 1.47, H115 1.47, I116 2.43, I117 2.46", "I117": "Si113 2.46"}, "bader_charges_e": {"O98": -1.46, "H111": 0.61, "Si113": 2.51, "I117": -0.58, "sum over the atoms from the gas": 0.05}, "gap_eV": {"r²SCAN+rVV10": 4.89, "HSE06-D3(BJ)": 5.53}, "dipole_e_Å": -0.04}, {"state": "the path's start", "is": "a minimum", "energy_eV": -0.31, "lengths_Å": {"H109–I117": 3.35, "Si113–O105": 2.95, "O105–H109": 0.97, "Si113–I117": 2.47}}, {"state": "the saddle", "is": "a saddle", "energy_eV": 0.16, "lengths_Å": {"H109–I117": 2.58, "Si113–O105": 1.81, "O105–H109": 0.99, "Si113–I117": 2.94}, "angles_deg": {"O105–H109–I117": 115, "Si113–I117–H109": 51, "H109–O105–Si113": 114, "I117–Si113–O105": 79}, "imaginary_wavenumber_per_cm": 65, "stiff_vibrations_per_cm": [2199, 2289, 3311], "bonded_neighbours_Å": {"O105": "H109 0.99, Si81 1.72, Si113 1.81", "H109": "O105 0.99", "Si113": "H114 1.47, H115 1.48, O105 1.81, I116 2.48, I117 2.94", "I117": "Si113 2.94"}, "bader_charges_e": {"O105": -1.55, "H109": 0.66, "Si113": 2.61, "I117": -0.58}, "gap_eV": {"r²SCAN+rVV10": 3.71, "HSE06-D3(BJ)": 4.32}, "dipole_e_Å": -0.35}, {"state": "the path's end", "is": "a minimum", "energy_eV": -0.64, "lengths_Å": {"H109–I117": 1.62, "Si113–O105": 1.63, "O105–H109": 2.62, "Si113–I117": 4.47}, "stiff_vibrations_per_cm": [2256, 2261, 2273], "bonded_neighbours_Å": {"O105": "Si81 1.63, Si113 1.63", "H109": "I117 1.62", "Si113": "H114 1.47, H115 1.47, O105 1.63, I116 2.46", "I117": "H109 1.62"}, "bader_charges_e": {"O105": -1.68, "H109": 0.0, "Si113": 2.84, "I117": 0.04}, "gap_eV": {"r²SCAN+rVV10": 5.32, "HSE06-D3(BJ)": 6.04}, "dipole_e_Å": 0.19}, {"state": "the surface after the step", "is": "a minimum", "lengths_Å": {"Si113–O105": 1.61}, "stiff_vibrations_per_cm": [2261, 2273], "bonded_neighbours_Å": {"O105": "Si113 1.61, Si81 1.61", "Si113": "H115 1.47, H114 1.47, O105 1.61, I116 2.47"}, "bader_charges_e": {"O105": -1.69, "Si113": 2.87}, "gap_eV": {"r²SCAN+rVV10": 5.72, "HSE06-D3(BJ)": 6.31}, "band_edges_from_the_vacuum_eV": {"r²SCAN+rVV10": {"highest_filled": -7.09, "lowest_empty": -1.38}, "HSE06-D3(BJ)": {"highest_filled": -7.55, "lowest_empty": -1.24}}, "dipole_e_Å": 0.11}, {"state": "the leaving gas", "is": "a molecule of HI", "lengths_Å": {"H109–I117": 1.61}, "stiff_vibrations_per_cm": [2319], "bonded_neighbours_Å": {"H109": "I117 1.61", "I117": "H109 1.61"}, "bader_charges_e": {"H109": -0.06, "I117": 0.06}, "homo_lumo_gap_eV": {"r²SCAN+rVV10": 5.62, "HSE06-D3(BJ)": 6.2}}]}, "structures": {"about": "Positions in Å of the reacting groups and the atoms that hold them, with the vacuum along +z. The slab is periodic in its plane, so two bonded atoms may be printed a cell apart. The minima and saddles are r²SCAN+rVV10's.", "the path's start": "Si81 5.10 12.22 12.77; O105 4.96 11.49 14.22; H109 5.02 10.53 14.22; Si113 3.53 12.53 16.58; H114 4.98 12.65 16.82; H115 3.09 13.03 15.27; I116 2.35 13.82 18.28; I117 2.89 10.16 16.77", "the saddle": "Si81 5.12 12.23 12.68; O105 4.91 11.46 14.21; H109 4.71 10.49 14.21; Si113 4.68 12.25 15.82; H114 5.70 11.77 16.77; H115 5.19 13.51 15.21; I116 2.70 13.31 16.86; I117 3.40 9.65 16.27", "the path's end": "Si81 5.13 12.31 12.78; O105 4.97 11.69 14.28; H109 3.50 9.67 15.07; Si113 5.35 12.30 15.74; H114 4.84 11.37 16.77; H115 6.79 12.56 15.87; I116 4.20 14.46 16.04; I117 2.56 8.82 16.08"}, "run_times": ["search for the step's paths with the learned potential PET-MAD and D3(BJ) (117 atoms): 4,684 s on 16 vCPUs (AMD EPYC).", "first guesses at the step's saddles with the learned potential PET-MAD and D3(BJ) (117 atoms): 345 s on 16 vCPUs (AMD EPYC).", "searches for saddles and their ends with a learned potential, and not DFT, 3 runs (117 atoms): 51 to 260 s each on one shared H100.", "turning groups about their bonds, with no energies: 2 s on 4 vCPUs (AMD EPYC).", "relaxations with a learned potential, and not DFT, 2 runs (115 to 117 atoms): 24 to 37 s each on one shared H100.", "checks of the proposed structures with the learned potential PET-MAD and D3(BJ), 2 runs (117 atoms): 32 to 196 s each on 8 vCPUs (Intel Xeon).", "r²SCAN+rVV10 relaxation in our DFT code, with the learned potential PET-MAD choosing the steps, 11 runs (112 to 117 atoms): 32 to 109 s each on 16 vCPUs (AMD EPYC).", "r²SCAN+rVV10 single point in our DFT code, with a search for lower electronic states, 14 runs (112 to 117 atoms): 43 to 81 s each on 16 vCPUs (AMD EPYC, Intel Xeon).", "r²SCAN+rVV10 relaxation of a molecule in our DFT code, with the learned potential PET-MAD choosing the steps, 2 runs (2 to 5 atoms): 15 to 21 s each on 8 vCPUs (AMD EPYC).", "r²SCAN+rVV10 single point of a molecule in our DFT code, with a search for lower electronic states, 2 runs (2 to 5 atoms): 17 to 21 s each on 8 vCPUs (AMD EPYC).", "r²SCAN+rVV10 search for saddles and their ends in our DFT code, with the learned potential PET-MAD choosing the steps (117 atoms): 1,613 s on 16 vCPUs (Intel Xeon).", "search for the lowest product with the learned potential PET-MAD and D3(BJ) (117 atoms): 386 s on 16 vCPUs (Intel Xeon).", "rev-vdW-DF2 single point in our DFT code, with a search for lower electronic states, 2 runs (112 to 115 atoms): 30 to 38 s each on 16 vCPUs (AMD EPYC).", "RPBE single point in our DFT code, with a search for lower electronic states, 2 runs (112 to 115 atoms): 18 to 30 s each on 16 vCPUs (AMD EPYC).", "HSE06-D3(BJ) single point in our DFT code, with a search for lower electronic states, 2 runs (112 to 115 atoms): 14 to 16 s each on one H200.", "ωB97M-V single point in our DFT code, with a search for lower electronic states, 2 runs (112 to 115 atoms): 26 to 28 s each on one H200.", "rev-vdW-DF2 single point of a molecule in our DFT code, with a search for lower electronic states, 2 runs (2 to 5 atoms): 19 to 25 s each on 8 vCPUs (AMD EPYC).", "RPBE single point of a molecule in our DFT code, with a search for lower electronic states, 2 runs (2 to 5 atoms): 11 to 16 s each on 8 vCPUs (AMD EPYC).", "HSE06-D3(BJ) single point of a molecule in our DFT code, with a search for lower electronic states, 2 runs (2 to 5 atoms): 21 to 34 s each on 8 vCPUs (AMD EPYC).", "ωB97M-V single point of a molecule in our DFT code, with a search for lower electronic states, 2 runs (2 to 5 atoms): 61 to 115 s each on 8 vCPUs (AMD EPYC).", "rev-vdW-DF2 single points on 4 structures in our DFT code, with a search for lower electronic states (117 atoms): 202 s on 16 vCPUs (AMD EPYC).", "RPBE single points on 4 structures in our DFT code, with a search for lower electronic states (117 atoms): 116 s on 16 vCPUs (AMD EPYC).", "HSE06-D3(BJ) single points on 4 structures in our DFT code, with a search for lower electronic states (117 atoms): 60 s on one H200.", "ωB97M-V single points on 4 structures in our DFT code, with a search for lower electronic states (117 atoms): 106 s on one H200.", "r²SCAN+rVV10 force constants by finite differences in our DFT code, 5 runs (112 to 117 atoms): 131 to 537 s each on 16 vCPUs (AMD EPYC, Intel Xeon).", "r²SCAN+rVV10 force constants by finite differences in our DFT code, 2 runs (2 to 5 atoms): 36 to 142 s each on 8 vCPUs (AMD EPYC).", "single points of a molecule or a capped cluster in HSE06-D3(BJ), ωB97M-V, r²SCAN+rVV10, in a triple-zeta basis, in our DFT code, 7 runs (2 to 11 atoms): 7 to 16 s each on 8 vCPUs (AMD EPYC).", "CCSD(T) of a molecule or a capped cluster in a triple-zeta basis, with MP2 in a quadruple-zeta one, in our DFT code, 4 runs (2 to 9 atoms): 6 to 50 s each on 8 vCPUs (AMD EPYC).", "CCSD(T) of a molecule or a capped cluster in a triple-zeta basis, with MP2 in a quadruple-zeta one, in our DFT code, 3 runs (11 atoms): 37 to 39 s each on 16 vCPUs (AMD EPYC)."]}